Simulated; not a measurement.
{"film": "amorphous In–Ga oxide (In:Ga = 1:5)", "defect": "one N in place of an O", "method": "Plane-wave PAW DFT in our DFT code, at the one k-point (¼, ¼, ¼) and at the film's own fixed lattice. r²SCAN found the structures, with the middle of a smooth cutoff at 330 eV in the searches and then at 540 eV. HSE06, DD-PBE0 and HISS are single points at those structures, at 510 eV. DD-PBE0 has 1/ε∞ = 0.298 of exact exchange, by the film's calculated ε∞, and HISS is a double range-separated hybrid. An even number of electrons was relaxed without spin, and then tested for a lower magnetic state in r²SCAN, but not in the hybrids. \"HSE06, relaxed\" is no single point, but has each structure converged again in HSE06. At each charge DFT relaxed starting structures about the site. Where a first round of those gave a form of the wanted sort, with an even number of electrons, a learned potential proposed more. The lowest form of that sort was taken, which needn't be the lowest in the cell. Where hops were searched, it then settled, step by step, into any lower minimum that it reaches with its charge kept, either over less than 0.2 eV or, if that minimum is no hop away, by a way no higher than its lowest hop. The film wasn't annealed about it. At −1 it's the ion N³⁻ at the chosen O's site, or within 2.5 Å of it. At 0 that N has one hole, and at +1 it's bonded to a neighbouring O, wherever the two then lie. A lone N with two holes, or one that is bonded to several O, wasn't searched. A single hole counts as trapped if two atoms have at least 0.45 of its spin in r²SCAN, by Hirshfeld's moments. r²SCAN tends to spread a hole, and to distort the film too little about it. It may find none where a hybrid would, and the hybrids' single points may bind one too weakly. That, or a missed form, would make the correlation energy U too low. A formation energy has the Fermi level at the same method's conduction edge, counts N from ½N₂ and O from ½O₂ at rest, and has Kumagai and Oba's correction for a charge's images. A level (q/q′) is the Fermi level at which those charges' lowest forms tie. Unless they say otherwise, levels are counted from the same method's conduction edge in the perfect cell, with its atoms at rest, so a positive one is in the band. The valence edge is that cell's highest filled level, and a level under it means that the holes would rather be in the band. Two charges' forms may lie at different places, and what is calculated from both then includes the energy of that move. A site that has no such form, as one that traps nothing, has no value. Two sites that lead to one form count once. Each quantity is over the sites that have it in all the methods shown, if there are at least four, and a method that lacks over a fifth of its sites isn't shown. Any groups are by the metals about the defect's anion, or for a level or a filling about the O that was taken out.", "film's_making": "The film is modelled by 8 cubic, periodic and stoichiometric cells of 180 atoms, with no surface and no hydrogen of their own. A learned potential cooled each from a melt, at 10 K/ps from 1,900 to 700 K, at no pressure. r²SCAN relaxed the cells to zero pressure, though a cube keeps a shear stress of about 1 GPa, and aged them: it put a vacancy (neutral, and +2) or a proton at each O, or a hydride beside each metal atom, relaxed, undid that and relaxed again, and kept any form that was over 0.04 eV lower with no O–O or metal–metal bond. A wider search can still find lower ones. A sputtered or ALD film isn't made so, and its structure may differ.", "known_errors": {"levels": "At 30 sites of ten such defects in three compositions, r²SCAN's search was repeated with up to twice the starts and other random shakes. Of their 55 forms, 51 kept their energy within 0.05 eV. The other four differed by 0.3 to 0.5 eV (20 to 35% of r²SCAN's mean gap), two each way, so a search can miss a lower form. In cells four times as large, relaxed again in r²SCAN at the lower cutoff and with no new search, 55 formation energies moved by 0.13 eV, and 39 levels by 0.12 (root mean squares; both about 9% of that gap). Those of charged added O, of two holes and of two trapped electrons moved by up to 0.5. At the same structures, 16 r²SCAN levels differed in VASP by 0.04 eV, and 47 formation energies by 0.08 (root mean squares; 3 and 6% of that gap). From each method's conduction edge, 27 two-electron levels of added O, and of N, F or Cl in an O's place, lay on average 0.60 eV higher in r²SCAN than in the RPA with G₀W₀'s edge, and 0.42 higher in HSE06 (20 and 14% of G₀W₀'s gap). DD-PBE0's and HISS's differed from the RPA's by 2 and 4% of it (root mean squares)."}, "lab_check": {"levels": "No energy or level of this defect in an amorphous film was compared with a measurement, so those and their trends with composition are unchecked. In crystals, the enthalpies of making Zn₃N₂, GaN and InN from their metals' oxides and N₂, with O₂ given off, were compared with measured ones, at 298 K and with r²SCAN's harmonic modes. HSE06's were 8% too low (0.39 eV for each N; a root mean square), which misses our bar of 0.2 eV, DD-PBE0's 8%, r²SCAN's 6% and HISS's 3%. HSE06's changes between metals were off by 22% of the measured changes, within our bar of 50%. In crystalline ZnO, the (0/−1) level's depth under the conduction edge was compared with a measured optical threshold. HSE06's was 45% too shallow (0.95 eV), which misses our bar of 0.3 eV, r²SCAN's 72%, DD-PBE0's 30% and HISS's 27%, though a threshold can overstate a level's depth. There HSE06 puts most of the neutral form's hole on N, as is observed. The level's change between oxides is unchecked. HSE06's gap of amorphous InGaZnO₄ is 21% under measured ones, and DD-PBE0's and HISS's are 8 to 9% over."}, "density_g/cm³": 5.5, "sites": "16 in 8 cells, each an O that was chosen at random, apart from its cell's others", "of_which_are_in_a_lower_form_of_their_cell,_to_which_the_defect_led,_and_needn't_be_typical": 3, "mean_gap_eV": {"r²SCAN": 2.03, "HSE06": 3.14, "DD-PBE0": 4.33, "HISS": 4.15, "HSE06, relaxed": 3.18}, "sites_with_a_form_from_r²SCAN's_search,_by_charge": {"+1": 16, "0": 16, "−1": 16}, "sites_with_both_even_charges,_by_the_stablest_at_the_conduction_edge": {"r²SCAN": {"−1": 16}, "HSE06": {"−1": 16}, "DD-PBE0": {"−1": 16}, "HISS": {"−1": 16}, "HSE06, relaxed": {"−1": 16}}, "the level (+1/−1) from the conduction edge, in eV": {"sites": 16, "mean": {"r²SCAN": -1.0, "HSE06": -1.21, "DD-PBE0": -1.72, "HISS": -1.65, "HSE06, relaxed": -1.23}, "standard_deviation": {"r²SCAN": 0.33, "HSE06": 0.34, "DD-PBE0": 0.34, "HISS": 0.37, "HSE06, relaxed": 0.34}, "least": {"r²SCAN": -1.43, "HSE06": -1.64, "DD-PBE0": -2.17, "HISS": -2.24, "HSE06, relaxed": -1.67}, "most": {"r²SCAN": -0.43, "HSE06": -0.62, "DD-PBE0": -1.12, "HISS": -0.98, "HSE06, relaxed": -0.65}, "HSE06's_mean_by_the_metals": {"Ga3": "-1.09 at 8 sites", "InGa2": "-1.25 at 6 sites"}}, "the level (+1/0) from the conduction edge, in eV": {"sites": 16, "mean": {"r²SCAN": -1.19, "HSE06": -1.28, "DD-PBE0": -1.84, "HISS": -1.88, "HSE06, relaxed": -1.3}, "standard_deviation": {"r²SCAN": 0.39, "HSE06": 0.43, "DD-PBE0": 0.45, "HISS": 0.52, "HSE06, relaxed": 0.43}, "least": {"r²SCAN": -1.83, "HSE06": -2.17, "DD-PBE0": -2.84, "HISS": -3.13, "HSE06, relaxed": -2.19}, "most": {"r²SCAN": -0.54, "HSE06": -0.65, "DD-PBE0": -1.22, "HISS": -1.27, "HSE06, relaxed": -0.67}, "HSE06's_mean_by_the_metals": {"Ga3": "-1.16 at 8 sites", "InGa2": "-1.39 at 6 sites"}}, "the level (0/−1) from the conduction edge, in eV": {"sites": 16, "mean": {"r²SCAN": -0.81, "HSE06": -1.14, "DD-PBE0": -1.6, "HISS": -1.42, "HSE06, relaxed": -1.17}, "standard_deviation": {"r²SCAN": 0.41, "HSE06": 0.43, "DD-PBE0": 0.45, "HISS": 0.48, "HSE06, relaxed": 0.43}, "least": {"r²SCAN": -1.52, "HSE06": -1.9, "DD-PBE0": -2.4, "HISS": -2.31, "HSE06, relaxed": -1.93}, "most": {"r²SCAN": -0.2, "HSE06": -0.49, "DD-PBE0": -0.95, "HISS": -0.69, "HSE06, relaxed": -0.53}, "HSE06's_mean_by_the_metals": {"Ga3": "-1.03 at 8 sites", "InGa2": "-1.11 at 6 sites"}}, "the level (+1/−1) over the valence edge, in eV": {"sites": 16, "mean": {"r²SCAN": 1.03, "HSE06": 1.94, "DD-PBE0": 2.62, "HISS": 2.51, "HSE06, relaxed": 1.95}, "standard_deviation": {"r²SCAN": 0.3, "HSE06": 0.3, "DD-PBE0": 0.3, "HISS": 0.32, "HSE06, relaxed": 0.31}, "least": {"r²SCAN": 0.66, "HSE06": 1.55, "DD-PBE0": 2.24, "HISS": 2.02, "HSE06, relaxed": 1.56}, "most": {"r²SCAN": 1.58, "HSE06": 2.47, "DD-PBE0": 3.15, "HISS": 3.05, "HSE06, relaxed": 2.48}, "HSE06's_mean_by_the_metals": {"Ga3": "2.09 at 8 sites", "InGa2": "1.84 at 6 sites"}}, "the level (+1/0) over the valence edge, in eV": {"sites": 16, "mean": {"r²SCAN": 0.84, "HSE06": 1.86, "DD-PBE0": 2.5, "HISS": 2.28, "HSE06, relaxed": 1.88}, "standard_deviation": {"r²SCAN": 0.35, "HSE06": 0.39, "DD-PBE0": 0.42, "HISS": 0.48, "HSE06, relaxed": 0.4}, "least": {"r²SCAN": 0.25, "HSE06": 1.07, "DD-PBE0": 1.59, "HISS": 1.13, "HSE06, relaxed": 1.1}, "most": {"r²SCAN": 1.43, "HSE06": 2.4, "DD-PBE0": 3.02, "HISS": 2.89, "HSE06, relaxed": 2.41}, "HSE06's_mean_by_the_metals": {"Ga3": "2.02 at 8 sites", "InGa2": "1.69 at 6 sites"}}, "the level (0/−1) over the valence edge, in eV": {"sites": 16, "mean": {"r²SCAN": 1.22, "HSE06": 2.01, "DD-PBE0": 2.74, "HISS": 2.74, "HSE06, relaxed": 2.01}, "standard_deviation": {"r²SCAN": 0.39, "HSE06": 0.41, "DD-PBE0": 0.42, "HISS": 0.45, "HSE06, relaxed": 0.42}, "least": {"r²SCAN": 0.57, "HSE06": 1.29, "DD-PBE0": 1.99, "HISS": 1.93, "HSE06, relaxed": 1.3}, "most": {"r²SCAN": 1.84, "HSE06": 2.64, "DD-PBE0": 3.37, "HISS": 3.35, "HSE06, relaxed": 2.64}, "HSE06's_mean_by_the_metals": {"Ga3": "2.15 at 8 sites", "InGa2": "1.98 at 6 sites"}}, "the correlation energy U, which is the second electron's level less the first's, in eV": {"sites": 16, "mean": {"r²SCAN": 0.38, "HSE06": 0.15, "DD-PBE0": 0.24, "HISS": 0.46, "HSE06, relaxed": 0.14}, "standard_deviation": {"r²SCAN": 0.45, "HSE06": 0.54, "DD-PBE0": 0.58, "HISS": 0.68, "HSE06, relaxed": 0.53}, "least": {"r²SCAN": -0.18, "HSE06": -0.54, "DD-PBE0": -0.51, "HISS": -0.42, "HSE06, relaxed": -0.54}, "most": {"r²SCAN": 1.25, "HSE06": 1.13, "DD-PBE0": 1.33, "HISS": 1.78, "HSE06, relaxed": 1.11}, "HSE06's_mean_by_the_metals": {"Ga3": "0.13 at 8 sites", "InGa2": "0.28 at 6 sites"}}, "the formation energy at charge +1, in eV": {"sites": 16, "mean": {"r²SCAN": 5.68, "HSE06": 5.86, "DD-PBE0": 6.42, "HISS": 6.53, "HSE06, relaxed": 5.88}, "standard_deviation": {"r²SCAN": 0.54, "HSE06": 0.57, "DD-PBE0": 0.59, "HISS": 0.64, "HSE06, relaxed": 0.57}, "least": {"r²SCAN": 4.81, "HSE06": 5.03, "DD-PBE0": 5.62, "HISS": 5.75, "HSE06, relaxed": 5.04}, "most": {"r²SCAN": 6.56, "HSE06": 6.77, "DD-PBE0": 7.43, "HISS": 7.79, "HSE06, relaxed": 6.77}}, "the formation energy at charge 0, in eV": {"sites": 16, "mean": {"r²SCAN": 4.5, "HSE06": 4.58, "DD-PBE0": 4.58, "HISS": 4.65, "HSE06, relaxed": 4.57}, "standard_deviation": {"r²SCAN": 0.22, "HSE06": 0.22, "DD-PBE0": 0.22, "HISS": 0.22, "HSE06, relaxed": 0.22}, "least": {"r²SCAN": 4.18, "HSE06": 4.24, "DD-PBE0": 4.24, "HISS": 4.29, "HSE06, relaxed": 4.24}, "most": {"r²SCAN": 4.98, "HSE06": 5.05, "DD-PBE0": 5.05, "HISS": 5.1, "HSE06, relaxed": 5.05}, "HSE06's_mean_by_the_metals": {"Ga3": "4.54 at 9 sites", "InGa2": "4.57 at 6 sites"}}, "the formation energy at charge −1, in eV": {"sites": 16, "mean": {"r²SCAN": 3.69, "HSE06": 3.44, "DD-PBE0": 2.98, "HISS": 3.23, "HSE06, relaxed": 3.41}, "standard_deviation": {"r²SCAN": 0.39, "HSE06": 0.41, "DD-PBE0": 0.43, "HISS": 0.46, "HSE06, relaxed": 0.41}, "least": {"r²SCAN": 2.87, "HSE06": 2.53, "DD-PBE0": 2.03, "HISS": 2.19, "HSE06, relaxed": 2.49}, "most": {"r²SCAN": 4.31, "HSE06": 4.06, "DD-PBE0": 3.6, "HISS": 3.87, "HSE06, relaxed": 4.03}, "HSE06's_mean_by_the_metals": {"Ga3": "3.68 at 4 sites", "Ga4": "3.30 at 5 sites", "InGa2": "3.57 at 3 sites", "InGa3": "3.28 at 4 sites"}}, "the energy of filling the same site's vacancy from ½N₂, from charge 0 to −1, with electrons at the conduction edge, in eV": {"sites": 13, "mean": {"r²SCAN": -0.45, "HSE06": -0.53, "DD-PBE0": -1.09, "HISS": -1.16, "HSE06, relaxed": -0.56}, "standard_deviation": {"r²SCAN": 0.56, "HSE06": 0.58, "DD-PBE0": 0.6, "HISS": 0.67, "HSE06, relaxed": 0.59}, "least": {"r²SCAN": -1.69, "HSE06": -1.87, "DD-PBE0": -2.47, "HISS": -2.61, "HSE06, relaxed": -1.91}, "most": {"r²SCAN": 0.38, "HSE06": 0.3, "DD-PBE0": -0.22, "HISS": -0.04, "HSE06, relaxed": 0.27}, "HSE06's_mean_by_the_metals": {"Ga3": "-0.58 at 6 sites", "InGa2": "-0.52 at 5 sites"}}, "the energy of filling the same site's vacancy from ½N₂, from charge +2 to −1, with electrons at the conduction edge, in eV": {"sites": 12, "mean": {"r²SCAN": -0.78, "HSE06": -1.32, "DD-PBE0": -2.85, "HISS": -2.67, "HSE06, relaxed": -1.41}, "standard_deviation": {"r²SCAN": 1.15, "HSE06": 1.19, "DD-PBE0": 1.23, "HISS": 1.36, "HSE06, relaxed": 1.21}, "least": {"r²SCAN": -2.17, "HSE06": -2.79, "DD-PBE0": -4.4, "HISS": -4.55, "HSE06, relaxed": -2.86}, "most": {"r²SCAN": 0.84, "HSE06": 0.31, "DD-PBE0": -1.17, "HISS": -0.85, "HSE06, relaxed": 0.25}, "HSE06's_mean_by_the_metals": {"Ga3": "-1.08 at 6 sites", "InGa2": "-2.13 at 4 sites"}, "note": "Those that have it needn't be typical."}}